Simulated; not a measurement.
{"guest": "O", "face": "Ti₅Si₃(0001)", "about": "O on the face and between the atoms under it. That bears on whether it gathers at the face of a growing film of Ti5Si3, or is buried in it. The face was cut from the crystal with a = 7.44, c = 5.10 Å, with Si and Ti outermost. In r²SCAN+rVV10 a thinner clean slab has a lower magnetic state, which isn't used.", "coverage": "1 O atom in the cell, or 2.1 on each nm²", "method": "Plane-wave PAW DFT in VASP 6.6.1, with its usual datasets at 450 eV. rev-vdW-DF2 made the structures, from the proposals of the learned potential PET-MAD. RPBE, BEEF-vdW and r²SCAN+rVV10 are single points on those, with all lengths scaled to each one's own lattice. The face is an ideal one, in a small cell with no other defect, and energies are electronic unless they say otherwise. The slab is Ti28Si18, 12.8 Å thick with its lowest 16 atoms held, in a cell of 0.48 nm² by 26.3 Å. Its k-mesh is 3×3 for structures and 5×5 for energies, which are extrapolated from a Gaussian smearing of 0.2 eV, and have a dipole correction. The slab's runs have no spin, and each state was tested for a magnet from one start in rev-vdW-DF2. Against rev-vdW-DF2's, lengths are +1.1% in RPBE, +0.2% in BEEF-vdW, +0.0% in r²SCAN+rVV10. A depth is measured from the surface that a ball of radius 4 Å traces as it rolls over the film's nuclei. An atom is on the face where that is negative, shallow down to 2.15 Å, and deep from there to 4.3 Å.", "search": "PET-MAD relaxed 224 starts of the atom, on the face and under it, and found 19 minima that leave the other atoms on their sites. DFT relaxed the lowest few of each zone. A zone's state is the lowest that ended there. Any structure in which whole planes of the film had slid was set aside, even if lower, since these values are for the unfaulted film. PET-MAD then tried 19 bands between near minima, and 48 pushes of the atom. A top is the highest saddle that DFT converged on the lowest route that was found between two states, and was followed down on both sides. A route may begin at any site on the face whose depth is less than −0.8 Å, since moves along the face are taken to be easier. A lower state or route may exist, and a hop this near the face needn't have the bulk's barrier.", "known_errors": ["Our check against measurements, mostly quoted ones, had only lone atoms in pure metals, with no halogen and only two on a lattice site. It added the interstitials' zero-point energies. For the deepest H's energy against the enthalpy of solution in the bulk, in 14 cases (H), rev-vdW-DF2 was off by a mean 0.11 eV (24% of their mean size), and by 21% in the changes between them, which met our mark. The first figure is 42% in RPBE, 52% in BEEF-vdW and 23% in r²SCAN+rVV10. For the face's state against the deepest, beside the enthalpy of segregation, in 15 cases (C, S, Si and H), rev-vdW-DF2 was off by a mean 0.29 eV (23% of their mean size), and by 56% in the changes between them, which missed our mark. The first figure is 25% in RPBE, 25% in BEEF-vdW and 30% in r²SCAN+rVV10. Those on a lattice site were off by 0.70 eV (50%) and 0.75 eV (79%), against measurements that we had marked beforehand as weak.", "For the barriers against measured ones, most of which are of diffusion in the bulk and were set beside the inner hop's, in 15 cases (C, H, N and O), rev-vdW-DF2 was off by a mean 0.24 eV (18% of their mean size), and by 34% in the changes between them, which missed our mark. The first figure is 17% in RPBE, 19% in BEEF-vdW and 19% in r²SCAN+rVV10.", "In random samples, the differences between a case's states and tops moved by a mean 0.01 eV (1% of their mean size) and at most 0.10 eV, in 174 cases, with two more k-points each way in rev-vdW-DF2. Lone atoms' formation energies then moved by a mean 0.01 eV (1% of their mean size) and at most 0.14 eV, in 171 cases. The Bader charges' grid wasn't tested.", "Our DFT code, a second code with its own datasets, differed on the energies between states and tops by a mean 0.02 eV (1% of their mean size) and at most 0.14 eV, in 122 cases, and in r²SCAN+rVV10 by a mean 0.02 eV (1% of their mean size) and at most 0.15 eV, in 122 cases. It didn't repeat the formation energies.", "On lattice sites, a larger slab moved those differences in rev-vdW-DF2 by a mean 0.11 eV (13% of their mean size) and at most 0.53 eV, in 18 cases, and the formation energies by a mean 0.09 eV (5% of their mean size) and at most 0.59 eV, in 20 cases.", "Between the atoms, a larger slab moved those differences in rev-vdW-DF2 by a mean 0.08 eV (4% of their mean size) and at most 0.37 eV, in 9 cases, and the formation energies by a mean 0.05 eV (4% of their mean size) and at most 0.20 eV, in 9 cases.", "With three times the starts, on the same potential, 1 of 119 states and 1 of 15 tops were new or over 0.05 eV lower."], "states": {"on the face": {"formation_energy_eV": {"from": "H2O less H2, in the gas", "rev-vdW-DF2": -3.2, "RPBE": -2.7, "BEEF-vdW": -2.98, "r²SCAN+rVV10": -3.29, "range": "0.59 eV, 19% of their mean size", "signs": "agree"}, "in_rev-vdW-DF2": {"depth_Å": -1.28, "height_over_the_clean_face's_outermost_atoms_Å": 0.77, "nearest_neighbours_Å": {"Ti": [1.93, 1.94, 1.94]}, "bader_charge_e": -1.19, "largest_move_of_a_film_atom_Å": 0.19, "strain_energy_of_the_film_without_its_guests_on_the_structures_mesh_eV": 0.35, "wavenumbers_cm-1": "409 410 428", "it_and_its_neighbours_Å": "O 0.00 0.00 0.77; Ti -0.86 -1.49 -0.13; Ti 1.72 0.00 -0.12; Ti -0.86 1.49 -0.12"}}, "shallow": {"formation_energy_eV": {"from": "H2O less H2, in the gas", "rev-vdW-DF2": -3.58, "RPBE": -2.64, "BEEF-vdW": -3.15, "r²SCAN+rVV10": -3.61, "range": "0.97 eV, 30% of their mean size", "signs": "agree"}, "energy_over_that_on_the_face_eV": {"rev-vdW-DF2": -0.38, "RPBE": 0.05, "BEEF-vdW": -0.17, "r²SCAN+rVV10": -0.33, "range": "0.43 eV, 185% of their mean size", "signs": "differ"}, "in_rev-vdW-DF2": {"depth_Å": 0.68, "height_over_the_clean_face's_outermost_atoms_Å": -1.36, "nearest_neighbours_Å": {"Ti": [2.1, 2.1, 2.1, 2.19, 2.19, 2.19]}, "bader_charge_e": -1.4, "largest_move_of_a_film_atom_Å": 0.11, "strain_energy_of_the_film_without_its_guests_on_the_structures_mesh_eV": 0.13, "wavenumbers_cm-1": "389 413 414", "it_and_its_neighbours_Å": "O 0.00 0.00 -1.36; Ti -0.90 -1.55 -0.25; Ti 1.79 0.00 -0.25; Ti -0.90 1.55 -0.25; Ti -1.79 0.00 -2.60; Ti 0.90 -1.55 -2.60; Ti 0.90 1.55 -2.61"}}, "deep": {"formation_energy_eV": {"from": "H2O less H2, in the gas", "rev-vdW-DF2": -3.62, "RPBE": -2.7, "BEEF-vdW": -3.22, "r²SCAN+rVV10": -3.67, "range": "0.97 eV, 29% of their mean size", "signs": "agree"}, "energy_over_that_on_the_face_eV": {"rev-vdW-DF2": -0.42, "RPBE": 0.0, "BEEF-vdW": -0.23, "r²SCAN+rVV10": -0.38, "range": "0.42 eV, 163% of their mean size", "signs": "too near zero to tell"}, "in_rev-vdW-DF2": {"depth_Å": 3.16, "height_over_the_clean_face's_outermost_atoms_Å": -3.85, "nearest_neighbours_Å": {"Ti": [2.15, 2.15, 2.15, 2.18, 2.18, 2.18]}, "bader_charge_e": -1.38, "largest_move_of_a_film_atom_Å": 0.07, "strain_energy_of_the_film_without_its_guests_on_the_structures_mesh_eV": 0.14, "wavenumbers_cm-1": "386 399 400", "it_and_its_neighbours_Å": "O 0.00 0.00 -3.85; Ti -1.77 0.00 -2.63; Ti 0.89 1.54 -2.63; Ti 0.89 -1.54 -2.63; Ti -0.89 -1.55 -5.10; Ti -0.89 1.55 -5.10; Ti 1.79 0.00 -5.10"}}}, "barriers": {"rates": "By transition-state theory for one atom, at kT/h over the highest in free energy of the top and the two states, with no tunnelling or count of equivalent paths. Only that atom vibrates, harmonically and as in rev-vdW-DF2, with modes under 50 cm⁻¹ raised to that. At a top it has the two modes across its own motion.", "°C": [200, 300, 400], "from the face to the shallow state": {"route": "PET-MAD's route has 1 saddle.", "inward": {"barrier_eV": {"rev-vdW-DF2": 1.13, "RPBE": 1.26, "BEEF-vdW": 1.24, "r²SCAN+rVV10": 1.28, "range": "0.15 eV, 12% of their mean size"}, "rev-vdW-DF2_zero_point_change_to_the_top_eV": -0.01, "rev-vdW-DF2_prefactor_at_300_°C_per_s": "5.9e+12", "log10_rate_constant_per_s": {"rev-vdW-DF2": [0.8, 2.9, 4.4], "RPBE": [-0.6, 1.8, 3.4], "BEEF-vdW": [-0.4, 1.9, 3.5], "r²SCAN+rVV10": [-0.8, 1.6, 3.3], "range": [1.6, 1.3, 1.1]}}, "outward": {"barrier_eV": {"rev-vdW-DF2": 1.5, "RPBE": 1.21, "BEEF-vdW": 1.41, "r²SCAN+rVV10": 1.6, "range": "0.39 eV, 27% of their mean size"}, "rev-vdW-DF2_zero_point_change_to_the_top_eV": -0.01, "rev-vdW-DF2_prefactor_at_300_°C_per_s": "5.6e+12", "log10_rate_constant_per_s": {"rev-vdW-DF2": [-3.2, -0.4, 1.5], "RPBE": [-0.1, 2.2, 3.8], "BEEF-vdW": [-2.2, 0.4, 2.2], "r²SCAN+rVV10": [-4.3, -1.3, 0.8], "range": [4.2, 3.5, 3.0]}}, "top_in_rev-vdW-DF2": {"depth_Å": -0.5, "height_over_the_clean_face's_outermost_atoms_Å": -0.11, "nearest_neighbours_Å": {"Ti": [1.86, 1.86, 1.97]}, "bader_charge_e": -1.26, "largest_move_of_a_film_atom_Å": 0.63, "strain_energy_of_the_film_without_its_guests_on_the_structures_mesh_eV": 0.84, "wavenumbers_cm-1": "444 681", "it_and_its_neighbours_Å": "O 0.00 0.00 -0.11; Ti -0.47 -1.80 -0.08; Ti -0.47 1.80 -0.08; Ti 1.95 0.00 -0.39"}, "minima_on_its_two_sides_in_rev-vdW-DF2": {"outer": {"is": "on the face", "depth_Å": -1.25, "eV_against_the_top_on_the_structures_mesh": -1.13}, "inner": {"is": "shallow", "depth_Å": 0.68, "eV_against_the_top_on_the_structures_mesh": -1.52}}}, "from the shallow state to the deep state": {"route": "PET-MAD's route has 1 saddle.", "inward": {"barrier_eV": {"rev-vdW-DF2": 2.64, "RPBE": 2.41, "BEEF-vdW": 2.59, "r²SCAN+rVV10": 2.78, "range": "0.37 eV, 14% of their mean size"}, "rev-vdW-DF2_zero_point_change_to_the_top_eV": -0.01, "rev-vdW-DF2_prefactor_at_300_°C_per_s": "5.9e+12", "log10_rate_constant_per_s": {"rev-vdW-DF2": [-15.3, -10.4, -7.0], "RPBE": [-12.8, -8.3, -5.2], "BEEF-vdW": [-14.8, -9.9, -6.6], "r²SCAN+rVV10": [-16.8, -11.6, -8.0], "range": [4.0, 3.3, 2.8]}}, "outward": {"barrier_eV": {"rev-vdW-DF2": 2.68, "RPBE": 2.46, "BEEF-vdW": 2.66, "r²SCAN+rVV10": 2.84, "range": "0.38 eV, 14% of their mean size"}, "rev-vdW-DF2_zero_point_change_to_the_top_eV": -0.01, "rev-vdW-DF2_prefactor_at_300_°C_per_s": "5.6e+12", "log10_rate_constant_per_s": {"rev-vdW-DF2": [-15.8, -10.8, -7.3], "RPBE": [-13.4, -8.8, -5.6], "BEEF-vdW": [-15.5, -10.6, -7.1], "r²SCAN+rVV10": [-17.5, -12.2, -8.5], "range": [4.1, 3.4, 2.9]}}, "top_in_rev-vdW-DF2": {"depth_Å": 1.98, "height_over_the_clean_face's_outermost_atoms_Å": -2.65, "nearest_neighbours_Å": {"Ti": [1.89, 1.89, 1.99, 2.3]}, "bader_charge_e": -1.29, "largest_move_of_a_film_atom_Å": 0.66, "strain_energy_of_the_film_without_its_guests_on_the_structures_mesh_eV": 1.0, "wavenumbers_cm-1": "429 645", "it_and_its_neighbours_Å": "O 0.00 0.00 -2.65; Ti -1.84 0.40 -2.60; Ti 1.27 -1.39 -2.60; Ti 0.98 1.71 -2.35; Ti -0.47 -0.82 -0.56"}, "minima_on_its_two_sides_in_rev-vdW-DF2": {"outer": {"is": "shallow", "depth_Å": 0.68, "eV_against_the_top_on_the_structures_mesh": -2.64}, "inner": {"is": "deep", "depth_Å": 3.16, "eV_against_the_top_on_the_structures_mesh": -2.68}}}}, "run_times": ["rev-vdW-DF2 single points on a crystal at several volumes in VASP (16 atoms): 1,258 s on 16 vCPUs (Intel Xeon).", "RPBE single points on a crystal at several volumes in VASP (16 atoms): 595 s on 16 vCPUs (AMD EPYC).", "BEEF-vdW single points on a crystal at several volumes in VASP (16 atoms): 1,285 s on 16 vCPUs (Intel Xeon).", "r²SCAN+rVV10 single points on a crystal at several volumes in VASP (16 atoms): 1,272 s on 16 vCPUs (Intel Xeon).", "a search with the learned potential PET-MAD, 6 runs (46 to 47 atoms): 4 to 1,525 s each on 16 vCPUs (AMD EPYC).", "rev-vdW-DF2 relaxation of a slab in VASP, with the learned potential PET-MAD choosing the steps, 5 runs (46 to 47 atoms): 638 to 855 s each on 16 vCPUs (AMD EPYC).", "rev-vdW-DF2 single point on a slab in VASP, with Bader's charges by critic2, 6 runs (46 to 47 atoms): 799 to 1,740 s each on 16 vCPUs (AMD EPYC, Intel Xeon).", "RPBE, BEEF-vdW and r²SCAN+rVV10 single points on a slab in VASP, 6 runs (46 to 47 atoms): 2,316 to 5,110 s each on 16 vCPUs (AMD EPYC, Intel Xeon).", "rev-vdW-DF2 test for spin in VASP (46 atoms): 6,282 s on 16 vCPUs (Intel Xeon).", "rev-vdW-DF2 test for spin, force constants of a guest, and single point without it in VASP, 5 runs (47 atoms): 2,186 to 7,258 s each on 16 vCPUs (AMD EPYC, Intel Xeon).", "rev-vdW-DF2 search for a saddle in VASP, with the learned potential PET-MAD choosing the steps, 2 runs (47 atoms): 1,335 to 2,598 s each on 16 vCPUs (AMD EPYC).", "rev-vdW-DF2 relaxations from a saddle's two sides in VASP, with the learned potential PET-MAD choosing the steps, 2 runs (47 atoms): 2,941 to 3,552 s each on 16 vCPUs (AMD EPYC).", "rev-vdW-DF2 band between two minima in VASP, with the learned potential PET-MAD choosing the steps (47 atoms): 4,106 s on 32 vCPUs (Intel Xeon).", "rev-vdW-DF2 relaxation of a molecule, and its single points in four functionals, in VASP, 2 runs (2 to 3 atoms): 132 to 209 s each on 16 vCPUs (AMD EPYC)."]}